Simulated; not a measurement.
{"formula": "CsTaMoO6", "space_group": "Imma", "property": "relaxed structure and formation energy", "method": {"name": "r²SCAN", "program": "dft", "known_error": "On oxides and halides in our tests, it missed measured formation enthalpies by 0.07 eV per atom and volumes by 1% on average. Its competing phases and elements may have used any of our builds. Put on one zero, their energies agreed within 0.13 meV per atom in nine of ten, but about one magnetic run in fifty ended in another state."}, "notes": ["A learned potential took the relaxation's first steps, and DFT finished it. No distortion of lower symmetry was looked for, except any that an order of spins or orbitals brings, so the crystal may be unstable against one.", "The values with spin–orbit coupling rest on a further run, with no atom moved. All the others leave it out.", "The hull is built from a list of measured and predicted phases of these elements, in the same method. Most of those were relaxed by a learned potential and then loosely by DFT, which in a few left the potential's cell as it was.", "In our tests the cohesive energies of 22 transition metals missed by 0.4 eV per atom on average, and a compound carries its elements' errors in proportion.", "A label such as O1 counts that element's sites, in the structure's order.", "The formation energy is relative to bcc Cs, bcc Ta, bcc Mo and O₂ molecules.", "Our list of phases has no other structure of this formula, so none was compared.", "The gap in r²SCAN is typically 20 to 30% too narrow, by our tests."], "structure": {"cell": {"a": 7.305, "b": 7.373, "c": 10.393}, "sites": [["Cs", "4e", 0, 0.25, 0.6268], ["Ta", "4a", 0, 0, 0], ["Mo", "4c", 0.25, 0.25, 0.25], ["O", "4e", 0, 0.25, 0.3066], ["O", "4e", 0, 0.25, 0.9362], ["O", "16j", 0.1891, 0.069, 0.1276]], "relaxed_in": "r²SCAN", "before_relaxation": {"source": "a calculated one from the Alexandria database", "space_group": "Imma", "cell": {"a": 7.414, "b": 7.456, "c": 10.526}, "sites": [["Cs", "4e", 0, 0.25, 0.6278], ["Ta", "4a", 0, 0, 0], ["Mo", "4c", 0.25, 0.25, 0.25], ["O", "4e", 0, 0.25, 0.3082], ["O", "4e", 0, 0.25, 0.9373], ["O", "16j", 0.1882, 0.0681, 0.1273]]}}, "values": {"formation_energy_eV_per_atom": -2.59, "energy_above_hull_meV_per_atom": 0, "cohesive_energy_eV_per_atom": 6.07, "band_gap_eV": 2.56, "gap_is_direct": false, "least_direct_gap_eV": 2.62, "density_g_per_cm3": 6.0, "volume_Å3_per_atom": 15.55, "magnetic_order": "none", "formation_energy_with_spin_orbit_eV_per_atom": -2.589, "band_gap_with_spin_orbit_eV": 2.55, "least_direct_gap_with_spin_orbit_eV": 2.6, "dimensions_of_bonding": 3, "is_polar": false, "nearest_neighbours_Å": {"Mo–O": 1.9, "Ta–O": 1.96, "Cs–O": 3.21}, "neighbours": {"Cs": "18 O at 3.21 to 3.75 Å", "Ta": "6 O (2 at 1.96 and 4 at 1.98 Å) [TaO₆ octahedron]", "Mo": "6 O (4 at 1.90 and 2 at 1.92 Å) [MoO₆ octahedron]", "O1": "2 Mo at 1.92 Å (144° apart) and 1 Cs at 3.33 Å", "O2": "2 Ta at 1.96 Å (140° apart) and 3 Cs (1 at 3.21 and 2 at 3.71 Å)", "O3": "1 Mo at 1.90 Å, 1 Ta at 1.98 Å (Mo–O–Ta 142°) and 3 Cs (1 at 3.27, 1 at 3.73 and 1 at 3.74 Å)"}, "shortest_distances_of_other_pairs_Å": {"Mo–Mo": 3.65, "Ta–Mo": 3.67, "Ta–Ta": 3.69}, "lowest_mixture_of_other_formulas": [{"formula": "Cs2Mo3O10", "space_group": "C2/c", "share_of_atoms": 0.537, "formation_energy_eV_per_atom": -2.223, "structure_is_from": "the Materials Project"}, {"formula": "Cs3Ta5O14", "space_group": "Pbam", "share_of_atoms": 0.29, "formation_energy_eV_per_atom": -2.985, "structure_is_from": "the Materials Project"}, {"formula": "Ta12MoO33", "space_group": "C2", "share_of_atoms": 0.173, "formation_energy_eV_per_atom": -3.016, "structure_is_from": "the Materials Project"}], "energy_above_that_mixture_meV_per_atom": -9}, "notes_on_the_results": {"notes": ["Through its 6 O, Ta shares corners with 2 Ta (Ta–O–Ta 140°) and 4 Mo. Through its 6 O, Mo shares corners with 4 Ta and 2 Mo (Mo–O–Mo 144°). That count leaves out Cs.", "The relaxed crystal is itself among the listed phases, one from Alexandria.", "No moments survive from a start with parallel spins.", "The band gap is indirect, from a point near k = (0, 0.7, 0) to Γ. The least direct gap lies at the zone-boundary point k = (0, 0, 1). Here k is in the reciprocal axes of the conventional cell."]}, "run_times": {"relaxation_and_ground_state": ["The learned potential PET-MAD, first guess at the structure, which DFT may not use (18 atoms): 14 s on 4 vCPUs (AMD EPYC).", "r²SCAN single point, 3 runs (18 atoms): from 11 s (3×3×3 k-mesh) to 20 s (5×5×5 k-mesh) on 4 vCPUs (Intel Xeon), summing to 51 s.", "r²SCAN relaxation (18 atoms, 45 k-points, 5 steps): 7 s on 16 vCPUs (Intel Xeon).", "r²SCAN single point with band energies (18 atoms, 45 k-points, bands at 55 k-points): 6 s on 16 vCPUs (AMD EPYC).", "r²SCAN single point with band energies (18 atoms, 45 k-points, bands at 25 k-points): 20 s on 4 vCPUs (Intel Xeon).", "r²SCAN+SOC single point with band energies (18 atoms, 3×3×3 k-mesh, bands at 9 k-points): 7 s on 16 vCPUs (AMD EPYC).", "Together these used 11 vCPU-minutes."]}}